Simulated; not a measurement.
{"formula": "FeAlSb6", "space_group": "C2/m", "property": "relaxed structure and formation energy", "method": {"name": "r²SCAN+rVV10", "program": "dft"}, "notes": ["A learned potential took the relaxation's first steps, and DFT finished it. No distortion of lower symmetry was looked for, except any that an order of spins or orbitals brings, so the crystal may be unstable against one.", "The values with spin–orbit coupling rest on a further run, with no atom moved and the spins started along c. All the others leave it out.", "The hull is built from a list of measured and predicted phases of these elements, in the same method. Most of those were relaxed by a learned potential and then loosely by DFT, which in a few left the potential's cell as it was.", "In our tests the cohesive energies of 22 transition metals missed by 0.4 eV per atom on average, and a compound carries its elements' errors in proportion.", "The states at the Fermi level are averaged over about 0.1 eV.", "A label such as Sb1 counts that element's sites, in the structure's order.", "The formation energy is relative to ferromagnetic bcc Fe, fcc Al and rhombohedral Sb.", "Our list of phases has no other structure of this formula, so none was compared.", "r²SCAN puts the magnetic metals Cr, Fe and Co too low in energy beside many of their compounds, so one that has been made can seem unstable, most of all where that element is among its competing phases. In our tests, the formation energies of CoSb, Co₂P, Zr₂Co, HfCo₂, FeGe, FeSi and Cr₃Si lay about 0.1 to 0.2 eV per atom above measured ones, but those of Pt's alloys with Cr or Fe (CrPt₃, FePt, FePt₃ and Fe₃Pt) lay about as far below.", "r²SCAN+rVV10 can give a metal moments that are too large, or that the real one lacks, and can choose the wrong order."], "structure": {"cell": {"a": 13.221, "b": 9.381, "c": 9.424, "beta": 134.55}, "sites": [["Fe", "4e", 0.25, 0.25, 0], ["Al", "4f", 0.25, 0.25, 0.5], ["Sb", "4i", 0.146, 0, 0.2903], ["Sb", "4i", 0.1563, 0, 0.9847], ["Sb", "8j", 0.0164, 0.3423, 0.6684], ["Sb", "8j", 0.1572, 0.348, 0.1414]], "relaxed_in": "r²SCAN+rVV10", "before_relaxation": {"source": "a calculated one from the Alexandria database", "space_group": "C2/m", "cell": {"a": 13.336, "b": 9.369, "c": 9.516, "beta": 134.48}, "sites": [["Fe", "4e", 0.25, 0.25, 0], ["Al", "4f", 0.25, 0.25, 0.5], ["Sb", "4i", 0.1458, 0, 0.286], ["Sb", "4i", 0.1583, 0, 0.9794], ["Sb", "8j", 0.0185, 0.3404, 0.6715], ["Sb", "8j", 0.1566, 0.3446, 0.1395]]}}, "values": {"formation_energy_eV_per_atom": 0.045, "energy_above_hull_meV_per_atom": 116, "cohesive_energy_eV_per_atom": 3.14, "band_gap_eV": 0.0, "states_at_fermi_level_per_eV_per_atom": 0.33, "unenhanced_sommerfeld_coefficient_mJ_per_K2_per_mol_of_atoms": 0.79, "density_g_per_cm3": 6.49, "volume_Å3_per_atom": 26.03, "magnetic_order": "antiferromagnetic", "kind_of_order_is_decided_in_this_method": true, "net_moment_μB_per_formula_unit": 0.0, "formation_energy_with_spin_orbit_eV_per_atom": 0.046, "band_gap_with_spin_orbit_eV": 0.0, "states_at_fermi_level_with_spin_orbit_per_eV_per_atom": 0.34, "dimensions_of_bonding": 3, "is_polar": false, "nearest_neighbours_Å": {"Fe–Sb": 2.53, "Al–Sb": 2.74}, "neighbours": {"Fe": "6 Sb (2 at 2.53, 2 at 2.55 and 2 at 2.61 Å) [octahedron, angles 83 to 97°]", "Al": "6 Sb (2 at 2.74, 2 at 2.80 and 2 at 2.82 Å) [octahedron, angles 81 to 99°]", "Sb1": "2 Al at 2.74 Å and 2 Sb at 2.86 and 2.98 Å", "Sb2": "2 Fe at 2.61 Å and 2 Sb at 2.86 and 2.98 Å", "Sb3": "1 Fe at 2.55 Å, 1 Al at 2.80 Å and 2 Sb at 2.89 and 2.96 Å", "Sb4": "1 Fe at 2.53 Å, 1 Al at 2.82 Å and 2 Sb at 2.85 and 2.97 Å"}, "lowest_mixture_of_other_formulas": [{"formula": "Sb", "share_of_atoms": 0.688}, {"formula": "Fe2Al", "space_group": "P-3m1", "share_of_atoms": 0.188, "formation_energy_eV_per_atom": -0.222, "structure_is_from": "Alexandria"}, {"formula": "AlSb", "space_group": "F-43m", "share_of_atoms": 0.125, "formation_energy_eV_per_atom": -0.238, "structure_is_from": "the Materials Project"}], "energy_above_that_mixture_meV_per_atom": 116}, "notes_on_the_results": {"on_the_method": {"known_error": "On compounds with a large volume per atom in our tests, it missed measured formation enthalpies by 0.06 eV per atom and volumes by 1.7% on average. Its competing phases and elements may have used any of our builds. Put on one zero, their energies agreed within 0.13 meV per atom in nine of ten, but about one magnetic run in fifty ended in another state."}}, "run_times": {"relaxation_and_ground_state": ["The learned potential PET-OMat, first guess at the structure, which DFT may not use (16 atoms): 8 s on 4 vCPUs (AMD EPYC).", "r²SCAN+rVV10 single point, 25 runs: from 12 s (16 atoms, 105 k-points, light settings) to 98 s (32 atoms, 108 k-points, spin-polarised) on 16 vCPUs, summing to 16 min.", "r²SCAN+rVV10 relaxation, 4 runs (spin-polarised): from 58 s to 2.7 min (both of those: 16 atoms, 105 k-points, 6 steps) on 16 vCPUs (Intel Xeon), summing to 7.0 min.", "r²SCAN+rVV10 single point with band energies (32 atoms, 108 k-points, bands at 114 k-points, spin-polarised): 5.4 min on 16 vCPUs (Intel Xeon).", "r²SCAN+rVV10 single point with density of states (32 atoms, 3×3×3 k-mesh, 6×6×6 k-mesh for the density of states, spin-polarised): 2.9 min on 16 vCPUs (Intel Xeon).", "r²SCAN+rVV10+SOC single point with density of states (32 atoms, 3×3×3 k-mesh, 6×6×6 k-mesh for the density of states): 6.8 min on 16 vCPUs (Intel Xeon).", "Together these used 10 vCPU-hours."]}}